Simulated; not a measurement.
{"formula": "Ca0.5Y0.5Mn2Ge2", "space_group": "I4/mmm", "property": "random alloy", "of": {"alloy": "Ca1-xYxMn2Ge2", "x": 0.5}, "method": {"name": "r²SCAN on a special quasirandom cell of 80 atoms, at 0 K and without the entropy of mixing", "program": "The DFT code, and icet 4.0 for the arrangement", "known_error": "We have no test on such alloys, and in our tests on eight alloys of two metals, the mixing energy missed the measured or fitted one by 17 meV per atom on average, and by 48 in Cu–Au."}, "notes": ["In our tests on metals, r²SCAN made strong magnets' moments 14% too large on average, and gave moments to many that have no magnetic order, which can also shift a mixing energy.", "The distances are means over each shared site's 16 nearest atoms."], "structure": {"cell": {"a": 4.132, "c": 10.784}, "sites": [[{"Ca": 0.5, "Y": 0.5}, "2a", 0, 0, 0], ["Mn", "4d", 0, 0.5, 0.25], ["Ge", "4e", 0, 0, 0.3833]], "relaxed_in": "r²SCAN", "starting_structure": "one between the relaxed CaMn2Ge2 and YMn2Ge2, both begun in the structure of CaMn2Ge2, which is a measured one from the Crystallography Open Database"}, "values": {"mixing_energy_meV_per_atom": 4.2, "interaction_parameter_eV_per_shared_site": 0.084, "formation_energy_eV_per_atom": -0.548, "net_spin_moment_μB_per_atom": 0.0, "mean_sizes_of_spin_moments_in_atomic_spheres_μB": {"Mn": 3.58}, "density_g_per_cm3": 5.76, "volume_Å3_per_atom": 18.41, "volume_above_vegards_law_percent": -0.5, "mean_nearest_neighbour_distances_Å": {"Ca–Mn": 3.4, "Ca–Ge": 3.19, "Y–Mn": 3.39, "Y–Ge": 3.17}}, "ground_state": {"method": "r²SCAN", "program": "dft", "energy_above_hull_meV_per_atom": 4}, "notes_on_the_results": {"notes": ["The mixing energy takes the end members on the cell's own k-points, and would be 4.2 meV per atom with them on their usual meshes. In our tests on small cells of metals, the k-points left errors of up to 4 meV per atom in the mixing energy.", "The cell's spins were started in the antiferromagnetic order that was found for CaMn2Ge2. No other start was tried, so a lower state may exist, and a real alloy's spins may be disordered. The mixing energy is taken from each end member's own lowest state, which for YMn2Ge2 is antiferromagnetic.", "The structure is the supercell's average, in CaMn2Ge2's symmetry, and the atoms lie up to 0.03 Å from its sites. A learned potential took the relaxation's first steps, and DFT finished it.", "The formation energy is relative to fcc Ca, hcp Y (ferromagnetic in r²SCAN, unlike the real metal; the moments lower that metal by about 40 meV per Y atom), antiferromagnetic δ-Mn (lower in r²SCAN than its usual form) and diamond Ge."]}, "run_times": {"this_property": ["r²SCAN single point, 11 runs (spin-polarised): from 6 s (5 atoms, 512 k-points, light settings) to 24 s (10 atoms, 288 k-points, light settings) on 4 vCPUs, summing to 1.9 min.", "r²SCAN single point (10 atoms, 288 k-points, spin-polarised, light settings): 31 s on 16 vCPUs (Intel Xeon).", "r²SCAN relaxation, 3 runs (spin-polarised): from 20 s (5 atoms, 512 k-points, 9 steps) to 23 s (5 atoms, 400 k-points, 5 steps) on 4 vCPUs (Intel Xeon 6975P-C), summing to 65 s.", "r²SCAN single point with band energies (5 atoms, 864 k-points, bands at 187 k-points, spin-polarised): 11 s on 16 vCPUs (AMD EPYC).", "r²SCAN single point with band energies, 3 runs (5 atoms, 864 k-points, spin-polarised): from 18 s (bands at 22 k-points) to 2.5 min (bands at 716 k-points) on 4 vCPUs, summing to 3.2 min.", "The learned potential PET-OMat, first guess at the structure, which DFT may not use (5 atoms): 11 s on 4 vCPUs (AMD EPYC).", "r²SCAN single point, 12 runs (spin-polarised): from 8 s (5 atoms, 576 k-points, light settings) to 47 s (10 atoms, 256 k-points, light settings) on 4 vCPUs, summing to 3.7 min.", "r²SCAN single point, 8 runs (spin-polarised): from 10 s (10 atoms, 288 k-points, light settings) to 9.8 min (80 atoms, 72 k-points) on 16 vCPUs, summing to 12 min.", "r²SCAN relaxation, 3 runs (5 atoms, spin-polarised): from 9 s (147 k-points, 6 steps) to 21 s (512 k-points, 8 steps) on 4 vCPUs, summing to 48 s.", "r²SCAN relaxation, 5 runs (spin-polarised): from 9 s (10 atoms, 196 k-points, 5 steps) to 10 min (80 atoms, 36 k-points, 5 steps) on 16 vCPUs, summing to 11 min.", "r²SCAN single point with band energies (20 atoms, 288 k-points, bands at 77 k-points, spin-polarised): 54 s on 16 vCPUs (Intel Xeon).", "The learned potential PET-OMat, relaxations of the shaken end members, with the choice of their supercell (80 atoms): 23 s on 4 vCPUs (AMD EPYC).", "icet and the learned potential PET-OMat, search for a special quasirandom structure, and its relaxation to start DFT from (80 atoms): 26 s on 4 vCPUs (AMD EPYC).", "Together these used 7.4 vCPU-hours.", "Its runs, timed or not, include those on its pure end members."]}}